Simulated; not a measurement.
{"fragment": "AlCl3", "formula": "AlCl3", "covered_by": "CH2CHCH2*, 3 in the cell, or 3.3 a nm²", "face": "CoAl(110)", "about": "Part of a network of reactions for the thermal atomic layer deposition of CoAl on itself. The slab was cut from the crystal at rev-vdW-DF2's lattice (a = 2.839 Å), and is 6.2 Å thick, with its lowest 50% of atoms held and Al and Co outermost. It's the face that NiAl and RhAl have lowest in rev-vdW-DF2, and its surface energy is 5% above that of CoAl's own lowest, (210), at the middle of the film's range of chemical potentials. In rev-vdW-DF2's tests of this slab with Cl, CO and an adatom, a finer k-mesh than the energies' moved an energy of adsorption by up to 0.02 eV (0.8%), a wider cell (where the site was the same) by 0.006 eV (0.3%), and more held layers by 0.04 eV (1.9%), where the percentages are of those energies' mean size. The clean slab has no moment in rev-vdW-DF2, but r²SCAN+rVV10 has a magnetic state that is 41 meV an atom lower, which isn't used.", "method": "Plane-wave PAW DFT in our DFT code. rev-vdW-DF2 made the structures and vibrations, from starts that learned potentials proposed, and r²SCAN+rVV10, optB88-vdW and RPBE are single points on those structures. optB88-vdW is close kin to rev-vdW-DF2, so their agreement shows little. RPBE has no dispersion, so it binds large fragments too weakly, to the slab and to each other. A star marks what is adsorbed. Energies are electronic, with no zero-point energy unless they say so. PET-MAD ran with D3 dispersion. The slab is Al32Co32, with its lowest 32 atoms held, in a cell of 0.91 nm² by 25 Å, with a dipole correction. Its k-mesh is 2×2 shifted for structures and 3×3 shifted for energies, which are extrapolated from a Gaussian smearing of 0.2 eV. Each energy had a search for lower electronic states. rev-vdW-DF2's also tested for a magnet, and the other methods have spin only where it found one. In a bond or a structure the slab's atoms are marked (s) and the layer's (l), and z is from the slab's highest atom under the layer alone. Atoms count as bonded within 1.22 times the sum of their covalent radii plus 0.1 Å, and hollows of different stacking aren't told apart. Wavenumbers are with the slab held still, so by the reduced mass the stretch of a bond to one of its atoms is too low, by up to about half where that atom is much the lighter. The layer is held still too, so the stretch of a heavy atom's bond to one of its light atoms can be several times too low. The layer's copies are spectators, and whatever the equation names is added to them. Every structure has that same count, which stay whole on the slab but are arranged anew, and its energy is taken against the layer alone, as its own search arranged it, which needn't be the lowest way. What is added can squeeze the spectators into the rest of a small cell, which can cost more than on a wide face at this coverage. Only a metal atom that is added, bare or in a complex, may bond to spectators, and not if one of its ligands is their like. Any other bond to one counts as another species, and so as another step. Whether such a layer would form, or last at a process's temperature, isn't tested here.", "the_layer_alone_in_rev-vdW-DF2": {"copies_by_their_bonds": {"C to 1 Co (×3)": 2, "C to 1 Al and 1 Co; C to 1 Co (×2)": 1}}, "known_errors": ["Against 9 binding energies of H, O and small molecules on Ru, Rh and Ir, derived from measurements, the mean absolute error was 0.33 eV (29% of the mean size) in rev-vdW-DF2, 0.49 (43%) in r²SCAN+rVV10, 0.33 (29%) in optB88-vdW and 0.29 (25%) in RPBE. In rev-vdW-DF2, all of them were too strong. RPBE's error is mostly that of NH₃ and two alkanes, which it binds too weakly or not at all. In rev-vdW-DF2, 7 differences between them of over 0.2 eV (0.61 on average) were 25% off, and 100% had the right sign. So rev-vdW-DF2 missed our pass mark (0.2 eV and 25%, with differences under 50% off and 85% right in sign). Trends between faces are barely tested. No measured case had a halogen, a precursor or a large ligand, or was on Mo or a compound.", "In all 26 whole reactions that were checked against tabulated enthalpies (of metal halides, carbonyls and RuO₄), all four methods put the way from the gaseous precursor to the film too far uphill, by a mean 1.6 to 1.9 eV a molecule (47% to 57% of the mean size). Their spread doesn't show this error, and how it's shared among the steps is unknown.", "That check is of clean faces. Among spectators only two values were checked, water's binding among O on Ru and CO's barrier to burning among O on Rh (with 0.44 of a layer, against the measured 0.5), and the mean absolute error was 0.18 eV (20% of the mean size) in rev-vdW-DF2, 0.33 (37%) in r²SCAN+rVV10, 0.18 (21%) in optB88-vdW and 0.27 (30%) in RPBE. These are too few for a pass.", "A lower arrangement may exist. A fragment that is no step's reactant has seldom had such a start.", "Of 161 random states and tops on covered faces, a search twice as long from another seed found one lower by over 0.1 eV for 29 (18%), by 1.12 eV at most, and only a higher one for 25. It found one for 1 of the 2 that had none.", "In 14 random cases with no spin in the narrower cells, VASP's r²SCAN+rVV10 gave the saddles' heights over their two ends within 0.008 eV of this program's on average (1.0% of their mean size), and 0.04 eV at worst."], "search": "The learned potential PET-MAD relaxed 56 starts, and then 32 changes to the lowest. The starts brought the free molecule down onto the layer or into a hole in it, or took its poses from the clean face, so a lower form may lie behind a barrier. Another learned potential relaxed the lowest again. DFT relaxed 6 of the proposed structures.", "reaction": "AlCl3(g) → AlCl3*", "its_energy_eV": {"covered": {"rev-vdW-DF2": -2.32, "r²SCAN+rVV10": -2.69, "optB88-vdW": -2.3, "RPBE": -0.64, "range": "2.05 eV, 103% of their mean size (0.39 eV without RPBE)", "signs": "agree"}}, "entrance": "PET-MAD pressed the molecule through the layer onto the slab and lifted it off in several ways, and DFT relaxed only the highest point of the lowest one or two, with the height of its centre held and springs that keep its bonds from stretching far, which can raise it. A point whose layer then moved by over 0.8 Å is passed over, so the easiest way in may be lower. It lay 3.6 Å from the slab, and at -1.02 eV against the free molecule in rev-vdW-DF2. So no clear barrier over the gas was seen, but the potential may hide one further in. In rev-vdW-DF2 it takes 0.8 eV/Å to hold it there, so it's on a steep slope, and the top lies elsewhere. The layer moved by up to 0.6 Å in that relaxation, so a point further in may lie higher.", "in_rev-vdW-DF2": {"bonded": "Al to 2 Al and 1 Co; Cl to 1 Co", "bonds_to_the_slab_Å": {"Al1–Co(s)": [2.35], "Al1–Al(s)": [3.11, 3.12], "Cl4–Co(s)": [2.35]}, "own_bonds_Å": {"Al1–Cl2": 2.19, "Al1–Cl3": 2.19, "Al1–Cl4": 2.3}, "bader_charge_e": -0.19, "bader_charges_e": {"Al1": 2.13, "Cl2": -0.8, "Cl3": -0.8, "Cl4": -0.71}, "work_function_eV": {"the_layer_alone": 4.0, "with_it": 5.1}, "wavenumbers_cm-1": "69 90 95 102 118 151 158 183 232 328 419 431", "to_the_nearest_spectators_Å": ["Cl4–H(l) 2.38", "Cl4–H(l) 2.56", "Cl2–H(l) 2.59"], "structure_Å": "Al1 0.00 0.00 2.11; Cl2 -1.72 0.46 3.40; Cl3 1.27 -1.24 3.41; Cl4 1.23 1.94 2.29; Al(s) -1.20 1.85 -0.09; Al(s) 2.13 -0.53 -0.09; Co(s) -0.30 -0.43 -0.17; Co(s) 1.30 1.85 -0.06; H(l) 2.94 3.59 2.37; H(l) -1.09 3.01 2.28; H(l) -3.63 -0.76 2.15"}, "notes": ["So that value says nothing of the layer's effect, and isn't given."], "run_times": ["a search for a fragment's layers with the learned potential PET-MAD (128 atoms): 2,204 s on 16 vCPUs (AMD EPYC).", "anneals by molecular dynamics, and relaxations with a learned potential, and not DFT (88 atoms): 140 s on one shared H100.", "relaxations with a learned potential, and not DFT, 2 runs (88 to 92 atoms): 2 s each on one shared H100.", "rev-vdW-DF2 relaxation of a slab in our DFT code, 11 runs (88 to 92 atoms): 63 to 263 s each on 16 vCPUs (AMD EPYC, Intel Xeon).", "rev-vdW-DF2 single point on a slab in our DFT code, with a search for lower electronic states, 4 runs (88 to 92 atoms): 59 to 1,190 s each on 16 vCPUs (AMD EPYC, Intel Xeon).", "a search for a fragment's poses with the learned potential PET-MAD (68 atoms): 570 s on 16 vCPUs (AMD EPYC).", "a search for a fragment's poses among spectators with the learned potential PET-MAD (92 atoms): 973 s on 16 vCPUs (Intel Xeon).", "r²SCAN+rVV10 single point on a slab in our DFT code, with a search for lower electronic states, 3 runs (88 to 92 atoms): 99 to 342 s each on 16 vCPUs (AMD EPYC, Intel Xeon).", "optB88-vdW single point on a slab in our DFT code, with a search for lower electronic states, 3 runs (88 to 92 atoms): 56 to 212 s each on 16 vCPUs (AMD EPYC, Intel Xeon).", "RPBE single point on a slab in our DFT code, with a search for lower electronic states, 3 runs (88 to 92 atoms): 22 to 84 s each on 16 vCPUs (AMD EPYC, Intel Xeon).", "rev-vdW-DF2 force constants of an adsorbate by finite differences in our DFT code (92 atoms): 470 s on 16 vCPUs (AMD EPYC).", "rev-vdW-DF2 relaxation with a molecule's height held in our DFT code, with the learned potential PET-MAD choosing the steps (92 atoms): 150 s on 16 vCPUs (AMD EPYC)."]}